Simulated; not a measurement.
{"film": "amorphous In–Ga–Zn oxide (In:Ga:Zn = 2:1:2)", "defect": "one added H", "method": "Plane-wave PAW DFT in VASP 6.6.1, with the potentials In_d, Ga_d_GW, Zn, O and H, at 450 eV, in a periodic amorphous cell of about 72 metal atoms, made self-consistent at the one k-point (¼, ¼, ¼). Each run begins with a rough one in PBEsol, which in a charged cell gives a BRMIX warning, as it starts from neutral atoms. Every run is a single point at a structure that r²SCAN relaxed in our DFT code, in a cell that a learned potential had quenched. A defect's structure is a minimum from a search about one site. It needn't be the lowest there, nor its charge the stable one. The cell has one defect for about 100 O, and a uniform background cancels any charge. Its O are matched to the perfect film's by the least movement, which also names any vacant site, and a distance from the defect is from the nearest of that site and its H. r²SCAN and LAK are meta-GGAs, and HSE06 is a screened hybrid. A quadrupole coupling, as NMR sees it, is C_Q = eQV_zz/h, where V_zz is the largest principal value in size of the electric field gradient at the nucleus, with the atoms at rest and no spin. η is that tensor's asymmetry, from 0 to 1, and near 1 the sign of C_Q means little. Q is 2.85783 for ²H, −25.58 for ¹⁷O, 772 for ¹¹⁵In, 107 for ⁷¹Ga and 122 for ⁶⁷Zn, in mb (Pyykkö, Mol. Phys. 116, 1328, 2018), the last good to 8%. The cores are frozen, so their polarisation is left out. The atoms described are any H, any hydroxyl's O, the nearest metal to any H on metal and, where electrons are trapped, the nearby metal or pair of metals whose spheres gain most s electrons in r²SCAN. Beside an H, those must also match the metals that hold the electrons in our DFT code. If that leaves no O or no metal, the most changed one is added, which is that within 4 Å whose 1s level the defect moves most, up or down. In, Ga and Zn count as bonded to O within 2.65, 2.35 and 2.5 Å, and to H within 2.45, 2.2 and 2.25, and H to O within 1.3.", "film's_making": "The film is modelled by 7 cubic, periodic and stoichiometric cells of 161 atoms, with no surface and no hydrogen of their own. A learned potential cooled each from a melt, at 10 K/ps from 1,900 to 700 K, at no pressure. 1 more of this film's cells was dropped for beginning to crystallise. r²SCAN relaxed the cells to zero pressure, though a cube keeps a shear stress of about 1 GPa, and aged them: it put a vacancy (neutral, and +2) or a proton at each O, or a hydride beside each metal atom, relaxed, undid that and relaxed again, and kept any form that was over 0.04 eV lower with no O–O or metal–metal bond. A wider search can still find lower ones. A sputtered or ALD film isn't made so, and its structure may differ.", "known_errors": "Against PySCF's r²SCAN with all electrons in 11 small molecules, the gradients at In, Ga and Zn were on average 10 to 12% too small with the usual potentials, and 2 to 4% with semicore ones, which free the next s and p shells. With either they were about 4% too small at O, and 3% too large at H. In four cells of amorphous InGaZnO₄, semicore potentials raised In's by 10%, Ga's by 9% and Zn's by 4%. No value here is corrected for that. In five defects' cells with the usual potentials, a cutoff of 600 eV or four k-points moved an element's in r²SCAN by under 1% on average. No larger cell was tried, and no second code has repeated a film.", "lab_check": "Against seven measured couplings of Zn, Ga and O in crystalline oxides and hydroxides, r²SCAN's median miss was 20%, which misses our bar of 15%, LAK's 20% and HSE06's 18%. r²SCAN's were 20 to 26% too small at three Ga, 43% at the one Zn, and up to 17% too large at three O. With semicore potentials, which we tried afterwards, its median miss was 18%. We found none at In or H, or in a film.", "series": "Quadrupole couplings: added H atoms in amorphous In–Ga–Zn oxide (In:Ga:Zn = 2:1:2)", "cell": {"name": "cell 7, site 113", "atoms_with_no_defect": "In28 Ga14 Zn28 O91", "side_Å": 12.69, "film's_density_g/cm³": 6.03}, "charge": "−1", "hydrogen_is": "a hydroxyl", "atoms_within_4_Å_of_the_defect_or_described_below,_by_their_numbers_in_this_cell,_xyz_in_Å": "H 161: 0.00 0.00 0.00; O 110: 0.86 -0.41 -0.25; O 95: -0.55 1.93 -0.28; Zn 67: 1.30 -1.61 1.26; In 12: 1.48 1.99 -0.46; O 116: -0.68 -1.85 1.59; O 134: -2.57 -0.12 -0.77; Zn 61: -1.84 -1.95 -0.06; In 19: 0.80 -1.64 -2.20; O 148: -0.02 0.33 -2.97; In 20: -1.59 1.57 -2.06; O 120: 2.29 1.53 1.42; Zn 66: -1.15 2.48 1.48; O 113: -0.34 1.44 2.93; O 89: -1.13 -2.53 -1.77; Ga 41: 1.42 1.90 2.99; In 21: -1.96 -1.10 3.16; O 141: 2.36 2.05 -2.33; O 83: 2.48 -1.46 2.72; In 26: 3.53 -1.60 -1.22", "about_this_form": ["In r²SCAN this form's highest filled level lies over the conduction edge or within 0.3 eV of it, so in a larger cell the band may take its electrons.", "Its H is bonded as at charge +1, and metals nearby trap the two further electrons. Except in Ga-rich films with no In, such forms nearly always lie over their site's form at +1 in HSE06, even with the Fermi level at the conduction edge."], "nuclei": [{"nucleus": "²H of atom 161", "is": "a hydroxyl's H", "neighbours_(and_how_many_O_each_metal_has)": "nearest O at 0.978 and 2.03 Å; its O has Zn at 1.98 Å (4 O), In at 2.31 Å (5 O), In at 2.49 Å (5 O)", "C_Q_MHz": {"r²SCAN": 0.264, "LAK": 0.263, "HSE06": 0.266}, "η": {"r²SCAN": 0.01, "LAK": 0.01, "HSE06": 0.01}}, {"nucleus": "¹⁷O of atom 110", "is": "a hydroxyl's O", "neighbours_(and_how_many_O_each_metal_has)": "Zn at 1.98 Å (4 O), In at 2.31 Å (5 O), In at 2.49 Å (5 O); H at 0.978 Å", "from_the_defect_Å": 0.98, "in_the_perfect_film": "Zn at 1.98 Å (4 O), In at 2.05 Å (4 O), In at 2.12 Å (5 O)", "moved_from_there_Å": 1.14, "in_the_perfect_film_in_r²SCAN": {"C_Q_MHz": 3.44, "η": 0.36}, "C_Q_MHz": {"r²SCAN": -5.24, "LAK": -5.54, "HSE06": -5.25}, "η": {"r²SCAN": 0.2, "LAK": 0.18, "HSE06": 0.2}}, {"nucleus": "¹¹⁵In of atom 26", "is": "a metal with a share of the trapped electrons", "neighbours": "O at 2.11, 2.18 and 2.25 Å; nearest metal In at 2.89 Å", "from_the_defect_Å": 4.06, "in_the_perfect_film": "O at 2.04, 2.05, 2.10 and 2.15 Å; nearest metal Ga at 2.92 Å", "moved_from_there_Å": 0.2, "s_electrons_gained_in_r²SCAN": 0.2, "in_the_perfect_film_in_r²SCAN": {"C_Q_MHz": 260, "η": 0.76}, "C_Q_MHz": {"r²SCAN": -310, "LAK": -331, "HSE06": -332}, "η": {"r²SCAN": 0.78, "LAK": 0.71, "HSE06": 0.76}}], "other_atoms_within_4_Å": {"columns": "the atom (and its neighbours), its distance from the defect in Å, C_Q in MHz in the perfect film in r²SCAN, the same here in r²SCAN, LAK and HSE06, and η here in r²SCAN", "rows": ["O 95 (In2Zn) 2.03 5.57 5.26 4.89 5.51 0.38", "Zn 67 (4 O) 2.43 19.4 -27.0 -27.2 -28.1 0.59", "In 12 (5 O, was 4 O) 2.52 172 -145 -143 -154 0.68", "O 116 (InZn3) 2.53 -2.54 -3.16 -3.01 -3.35 0.71", "O 134 (In2GaZn) 2.68 1.77 1.75 1.72 1.72 0.67", "Zn 61 (4 O) 2.69 -16.0 -19.9 -20.3 -20.6 0.34", "In 19 (5 O) 2.86 160 130 135 138 0.59", "O 148 (In3Zn) 2.99 1.76 1.72 1.61 1.87 0.55", "In 20 (6 O) 3.04 -171 -187 -186 -197 0.35", "O 120 (In2Ga) 3.09 6.06 6.29 5.89 6.52 0.34", "Zn 66 (4 O) 3.11 23.9 21.8 22.3 22.3 0.06", "O 113 (GaZn2, was InGaZn) 3.29 5.79 5.02 4.61 5.25 0.24", "O 89 (In3Zn) 3.29 -1.86 2.25 2.11 2.39 0.65", "Ga 41 (4 O) 3.82 16.5 17.3 17.2 18.1 0.26", "In 21 (5 O) 3.88 253 282 279 297 0.11", "O 141 (In2Ga) 3.90 5.06 5.29 4.96 5.52 0.10", "O 83 (InZn2) 3.96 4.97 5.21 4.90 5.40 0.55"]}, "run_times": ["r²SCAN ground state, with core levels and field gradients, in VASP, 2 runs (161 to 162 atoms): 656 to 686 s each on 16 vCPUs (AMD EPYC).", "LAK ground state, with core levels and field gradients, in VASP (162 atoms): 734 s on 16 vCPUs (Intel Xeon).", "HSE06 ground state, with core levels and field gradients, in VASP (162 atoms): 4,371 s on 16 vCPUs (Intel Xeon)."]}